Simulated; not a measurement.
{"formula": "Ti2FeNiSb2", "space_group": "R3m", "property": "electric field gradients and quadrupole couplings", "method": {"name": "r²SCAN", "program": "our DFT code", "known_error": "In our tests on 74 crystals, 83 quadrupole couplings of various elements lay typically 10% from the measured ones, and within 25% four times in five, though small ones can be far off."}, "notes": ["The gradients are for atoms at rest. Vzz is the tensor's principal value of largest size. A coupling is the size of eQVzz/h, for the isotope's tabulated quadrupole moment Q (Stone, IAEA, INDC(NDS)-0833, 2021). A site's number counts its element's sites in the structure's order.", "Spin–orbit coupling is left out, which can move the gradients at and beside Sb. In our tests it moved some heavy elements' by next to nothing, and Bi's in Bi₂Se₃ by over half.", "The gradient at Ni is less sure than the known error says. In our repeats of gradients over 0.3 × 10²¹ V/m² that passed our other checks, our DFT code's and VASP's sizes differed by over a quarter at 17 of 48 sites of Ni and 12 of 44 of Ir, against 4% of all others."], "caution": "The crystal's structure or ground state is in some doubt; see the notes after the results.", "values": {"sites": {"Ti1": {"Vzz_1e21_V_per_m2": -2.45, "asymmetry": 0.0, "isotope": "49Ti", "quadrupole_coupling_size_MHz": 14.6, "highest_NQR_line_MHz": 3.14}, "Ti2": {"Vzz_1e21_V_per_m2": 2.08, "asymmetry": 0.0, "isotope": "49Ti", "quadrupole_coupling_size_MHz": 12.4, "highest_NQR_line_MHz": 2.66}, "Fe": {"Vzz_1e21_V_per_m2": 1.54, "asymmetry": 0.0}, "Ni": {"Vzz_1e21_V_per_m2": -1.04, "asymmetry": 0.0, "isotope": "61Ni", "quadrupole_coupling_size_MHz": 4.06, "highest_NQR_line_MHz": 2.03}, "Sb1": {"Vzz_1e21_V_per_m2": -5.63, "asymmetry": 0.0, "Vzz_axis": "along c (towards a neighbouring Fe)", "isotope": "121Sb", "quadrupole_coupling_size_MHz": 74.0, "highest_NQR_line_MHz": 22.2}, "Sb2": {"Vzz_1e21_V_per_m2": 7.37, "asymmetry": 0.0, "Vzz_axis": "along c (towards a neighbouring Ni)", "isotope": "121Sb", "quadrupole_coupling_size_MHz": 96.8, "highest_NQR_line_MHz": 29.0}}}, "structure": {"cell": {"a": 4.176, "c": 20.228}, "sites": [["Ti", "3a", 0, 0, 0], ["Ti", "3a", 0, 0, 0.4927], ["Fe", "3a", 0, 0, 0.1182], ["Ni", "3a", 0, 0, 0.6221], ["Sb", "3a", 0, 0, 0.2447], ["Sb", "3a", 0, 0, 0.7483]], "relaxed_in": "r²SCAN", "starting_structure": "a calculated one from the Materials Project"}, "ground_state": {"method": "r²SCAN", "program": "our DFT code", "energy_above_hull_meV_per_atom": 0, "magnetic_order": "none"}, "notes_on_the_results": {"notes": ["By Löwdin's projections, Sb1's p orbital along the axis of Vzz holds 1.32 electrons, and the two across it 1.30 each on average; Sb2's p orbital along the axis of Vzz holds 1.26 electrons, and the two across it 1.28 each on average. These counts move charge from anions to cations, so they compare only between sites with like neighbours, and to about 0.03 electron. In our tests an imbalance of under 0.2 electron followed the gradient poorly.", "The remaining notes are on the crystal's structure and ground state.", "Without spin–orbit coupling, a narrow gap in r²SCAN of a compound of Sb, Te, Hg or Tl can be too wide as well as too narrow."]}, "run_times": {"this_property": ["Our DFT code, r²SCAN single point with electric field gradients (6 atoms, 392 k-points): 15 s on 4 vCPUs (AMD EPYC).", "Our DFT code, r²SCAN single point (6 atoms, 392 k-points): 15 s on 4 vCPUs (AMD EPYC).", "Together these used 2.0 vCPU-minutes."]}}